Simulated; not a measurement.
{"series": "Crystals of Sn with 4 ligands bound by 1 S", "what_changes": "the ligands, or the crystal's form", "about": "These values are gathered from the members' own records, and the series may have further members that aren't given here. A pair of members is compared in the methods that have both. The methods disagree on it if two put it in opposite orders, each by more than any stated margin, and it's otherwise too close to tell if one is within that margin. Signs are counted likewise. A percentage is null where the mean size is within the margin. Agreement between methods doesn't show that they're right.", "quantities": [{"quantity": "the static energy of sublimation, in kJ/mol", "methods_and_checks": ["Plane-wave PAW DFT in VASP 6.6.1, at 520 eV, without spin–orbit coupling. rev-vdW-DF2 relaxed the crystal, with its cell and in its starting symmetry unless a mode at Γ proved clearly unstable, and the free molecule. r²SCAN-D4, r²SCAN+rVV10 and, in all but the dearest crystals, PBE0-D4 are single points on those structures. The compound is taken to stay this crystal and to evaporate whole: melting, other crystal forms, the loss of a ligand and decomposition weren't calculated, so a value doesn't show that it can be sublimed. In a check against measurements, rev-vdW-DF2 met our marks for enthalpies and temperatures, but missed our mark for changes between like compounds. They're mostly halides, carbonyls, cyclopentadienyls and β-diketonates, with no amide or alkoxide. Some vibrations, single points and gases' shapes were redone after its first scores. On 69 measured crystals the enthalpy's mean error was 13% in rev-vdW-DF2, 13% in r²SCAN-D4, 19% in r²SCAN+rVV10 and 11% in PBE0-D4, with biases of +8%, +3%, +17% and +3%. Part of that is the measurements', as two of one compound differ by 13% on average, in the 39 that have several. In rev-vdW-DF2 the change between 92 like pairs was off by 14 kJ/mol (81% of its mean size), with the right sign in 40 of the 53 changes of 10 kJ/mol or more. On 29, the kelvins at which a measured pressure is reached were off by 8%, 12%, 8% and 12%, in that order of methods, and the pressures by a mean 1.0, 1.6, 1.0 and 1.7 powers of ten. For the 16 metal-organics, hypothetical packings included, log10 of the calculated pressure over the measured one averaged +1.2, +1.9, +0.1 and +2.4, and 9 M(acac)3's entropies of sublimation were 12 to 20% too high, which r²SCAN+rVV10's high enthalpies offset. Hypothetical packings were off by 24% in 25 enthalpies and 15% in 6 temperatures, in rev-vdW-DF2. The worst temperature, ZrBr4's, was off by -44%."], "members": [{"member": "Sn(StBu)4 (StBu is CC(C)(C)[S-]) in P-42_1c, COD 7010531", "rev-vdW-DF2": 143.0, "r²SCAN-D4": 118.4, "r²SCAN+rVV10": 136.8, "PBE0-D4": 118.3}, {"member": "Sn(C6H11S)4 (C6H11S is [S-]C1CCCCC1) in P4_2/n, COD 7010532", "note": "Free Sn(C6H11S)4 has 4 modes under 15 cm⁻¹ in size. Unless it's only a group's turning, such a mode swings too far in the harmonic model, and each may overstate the pressure two to four times.", "rev-vdW-DF2": 184.8, "r²SCAN-D4": 157.6, "r²SCAN+rVV10": 183.4, "PBE0-D4": 155.0}, {"member": "Sn(C8H4F13S)4 (C8H4F13S is FC(F)(F)C(F)(F)C(F)(F)C(F)(F)C(F)(F)C(F)(F)CC[S-]) in C2/c, COD 7204932", "rev-vdW-DF2": 254.6, "r²SCAN-D4": 227.9, "r²SCAN+rVV10": 298.6, "PBE0-D4": 207.9}], "agreement": {"margin": 2.0, "all methods": {"on_each_member's_sign": {"agree": 3, "disagree": 0}, "on_each_pair's_order": {"agree": 3, "disagree": 0}}, "r²SCAN-D4 against rev-vdW-DF2": {"on_each_member's_sign": {"agree": 3, "disagree": 0}, "on_each_pair's_order": {"agree": 3, "disagree": 0}, "mean_difference": -26.2, "mean_absolute_difference_as_percent_of_the_mean_size": 13.5, "mean_absolute_difference_in_changes_between_members_as_percent_of_their_mean_size": 2.3}, "r²SCAN+rVV10 against rev-vdW-DF2": {"on_each_member's_sign": {"agree": 3, "disagree": 0}, "on_each_pair's_order": {"agree": 3, "disagree": 0}, "mean_difference": 12.1, "mean_absolute_difference_as_percent_of_the_mean_size": 8.9, "mean_absolute_difference_in_changes_between_members_as_percent_of_their_mean_size": 45.0}, "PBE0-D4 against rev-vdW-DF2": {"on_each_member's_sign": {"agree": 3, "disagree": 0}, "on_each_pair's_order": {"agree": 3, "disagree": 0}, "mean_difference": -33.7, "mean_absolute_difference_as_percent_of_the_mean_size": 17.4, "mean_absolute_difference_in_changes_between_members_as_percent_of_their_mean_size": 19.7}}}, {"quantity": "the temperature at which the crystal's vapour pressure is 133 Pa, in K", "methods_and_checks": ["Plane-wave PAW DFT in VASP 6.6.1, at 520 eV, without spin–orbit coupling. rev-vdW-DF2 relaxed the crystal, with its cell and in its starting symmetry unless a mode at Γ proved clearly unstable, and the free molecule. r²SCAN-D4, r²SCAN+rVV10 and, in all but the dearest crystals, PBE0-D4 are single points on those structures. The compound is taken to stay this crystal and to evaporate whole: melting, other crystal forms, the loss of a ligand and decomposition weren't calculated, so a value doesn't show that it can be sublimed. Every method shares rev-vdW-DF2's harmonic vibrations. The crystal has no thermal expansion or disorder, which overstates the entropy of sublimation and the pressure. The gas is ideal, with one conformer and any mirror image. Above its melting point the real pressure is the liquid's, which is lower. In a check against measurements, rev-vdW-DF2 met our marks for enthalpies and temperatures, but missed our mark for changes between like compounds. They're mostly halides, carbonyls, cyclopentadienyls and β-diketonates, with no amide or alkoxide. Some vibrations, single points and gases' shapes were redone after its first scores. On 69 measured crystals the enthalpy's mean error was 13% in rev-vdW-DF2, 13% in r²SCAN-D4, 19% in r²SCAN+rVV10 and 11% in PBE0-D4, with biases of +8%, +3%, +17% and +3%. Part of that is the measurements', as two of one compound differ by 13% on average, in the 39 that have several. In rev-vdW-DF2 the change between 92 like pairs was off by 14 kJ/mol (81% of its mean size), with the right sign in 40 of the 53 changes of 10 kJ/mol or more. On 29, the kelvins at which a measured pressure is reached were off by 8%, 12%, 8% and 12%, in that order of methods, and the pressures by a mean 1.0, 1.6, 1.0 and 1.7 powers of ten. For the 16 metal-organics, hypothetical packings included, log10 of the calculated pressure over the measured one averaged +1.2, +1.9, +0.1 and +2.4, and 9 M(acac)3's entropies of sublimation were 12 to 20% too high, which r²SCAN+rVV10's high enthalpies offset. Hypothetical packings were off by 24% in 25 enthalpies and 15% in 6 temperatures, in rev-vdW-DF2. The worst temperature, ZrBr4's, was off by -44%."], "members": [{"member": "Sn(StBu)4 (StBu is CC(C)(C)[S-]) in P-42_1c, COD 7010531", "rev-vdW-DF2": 474.0, "r²SCAN-D4": 389.0, "r²SCAN+rVV10": 452.0, "PBE0-D4": 388.0}, {"member": "Sn(C6H11S)4 (C6H11S is [S-]C1CCCCC1) in P4_2/n, COD 7010532", "note": "Free Sn(C6H11S)4 has 4 modes under 15 cm⁻¹ in size. Unless it's only a group's turning, such a mode swings too far in the harmonic model, and each may overstate the pressure two to four times.", "rev-vdW-DF2": 497.0, "r²SCAN-D4": 422.0, "r²SCAN+rVV10": 493.0, "PBE0-D4": 415.0}], "agreement": {"margin": 5.0, "all methods": {"on_each_member's_sign": {"agree": 2, "disagree": 0}, "on_each_pair's_order": {"agree": 1, "disagree": 0}}, "r²SCAN-D4 against rev-vdW-DF2": {"on_each_member's_sign": {"agree": 2, "disagree": 0}, "on_each_pair's_order": {"agree": 1, "disagree": 0}, "mean_difference": -80.0, "mean_absolute_difference_as_percent_of_the_mean_size": 16.5, "mean_absolute_difference_in_changes_between_members_as_percent_of_their_mean_size": 43.5}, "r²SCAN+rVV10 against rev-vdW-DF2": {"on_each_member's_sign": {"agree": 2, "disagree": 0}, "on_each_pair's_order": {"agree": 1, "disagree": 0}, "mean_difference": -13.0, "mean_absolute_difference_as_percent_of_the_mean_size": 2.7, "mean_absolute_difference_in_changes_between_members_as_percent_of_their_mean_size": 78.3}, "PBE0-D4 against rev-vdW-DF2": {"on_each_member's_sign": {"agree": 2, "disagree": 0}, "on_each_pair's_order": {"agree": 1, "disagree": 0}, "mean_difference": -84.0, "mean_absolute_difference_as_percent_of_the_mean_size": 17.3, "mean_absolute_difference_in_changes_between_members_as_percent_of_their_mean_size": 17.4}}}]}